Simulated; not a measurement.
{"formula": "CsICl4", "space_group": "C2/c", "property": "spin–orbit splittings at the band edges", "method": {"name": "r²SCAN with spin–orbit coupling", "program": "dft", "known_error": "In our tests on 11 semiconductors with no atom heavier than tellurium, r²SCAN's split-off energies were typically 5% under the measured ones (in Carrier and Wei, arXiv:cond-mat/0403409), while its gaps are usually too narrow, and its spin splittings have had only one test against measurement (Sakano et al., arXiv:1205.3005)."}, "notes": ["The bands, and so the gap, were made self-consistent with spin–orbit coupling, with no atom moved.", "The crystal has an inversion, which with time reversal keeps every level twofold, so no band's spins are split.", "Coordinates of k are in the reciprocal axes of the conventional cell.", "The remaining notes are on the crystal's structure and ground state.", "The gap of a halide in r²SCAN+rVV10 is typically 25 to 35% too narrow, by our tests."], "values": {"r²SCAN_gap_without_the_coupling_eV": 2.64, "r²SCAN_gap_with_the_coupling_eV": 2.56, "valence_top_at": "near k = (0.79, 0.29, 0.04)", "conduction_bottom_at": "near k = (0.42, 0.33, 0.12)", "valence_spin_splitting_meV": 0, "valence_spin_splitting_coefficient_α_eV_Å": 0, "conduction_spin_splitting_meV": 0, "conduction_spin_splitting_coefficient_α_eV_Å": 0}, "structure": {"cell": {"a": 12.577, "b": 5.881, "c": 10.687, "beta": 97.01}, "sites": [["Cs", "4e", 0, 0.2502, 0.25], ["I", "4c", 0.25, 0.25, 0], ["Cl", "8f", 0.0523, 0.2478, 0.9251], ["Cl", "8f", 0.2238, 0.0772, 0.6464]], "relaxed_in": "r²SCAN+rVV10", "starting_structure": "a calculated one from the Alexandria database"}, "ground_state": {"method": "r²SCAN+rVV10", "program": "dft", "energy_above_hull_meV_per_atom": 0, "magnetic_order": "none"}, "notes_on_the_results": {"notes": ["Without the coupling, neither edge is a threefold level that lies clear of the other bands, so no split-off energy is given."]}, "run_times": {"this_property": ["r²SCAN single point, 2 runs (12 atoms): 11 s (30 k-points) and 19 s (108 k-points) on 4 vCPUs (Intel Xeon).", "r²SCAN single point with band energies, 2 runs (12 atoms, 30 k-points): 10 s (bands at 48 k-points) and 14 s (bands at 66 k-points) on 16 vCPUs (Intel Xeon).", "r²SCAN single point with band energies (12 atoms, 30 k-points, bands at 17 k-points): 13 s on 4 vCPUs (Intel Xeon).", "r²SCAN+SOC single point with band energies (12 atoms, 30 k-points, with a search for the band edges over many further k-points): 45 s on 16 vCPUs (Intel Xeon).", "Together these used 21 vCPU-minutes."]}}